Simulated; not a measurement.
{"what": "the Si 2p, O 1s and Al 2p XPS lines at a defect", "defect": "Si in place of Hf", "place": "3.2 Å from the electrode's outer plane at interface 1, in the amorphous HfO₂", "stack": "amorphous HfO₂ between Ti₃AlC(001) electrodes", "series": ["XPS lines: Impurities in place of the oxide's cation at interface 1, in a stack of amorphous HfO₂ between Ti₃AlC(001) electrodes, by the element", "XPS lines: Si in place of the oxide's cation at the interface, for amorphous HfO₂ between electrodes, by the electrode"], "model": "The clean cell has 285 atoms and an area of 139 Å², with sides of 11.8 and 11.8 Å. It repeats the electrode and the oxide with no vacuum, so it's a shorted capacitor with two interfaces, whose outer planes of metal are 18.5 Å apart. The electrode is 5 atomic planes of cubic antiperovskite Ti₃AlC(001), ending in its planes of Ti and Al, as a stand-in for TiAlC. It has r²SCAN's lattice. The oxide has its exact formula, with no further oxygen for the electrode. So thin a glass lies partly in layers along the electrodes. The learned potential PET-MAD melted the oxide and cooled it over 19 ps to its bulk's density, with springs that kept the electrode whole and the layers from mixing. r²SCAN took the lowest of 3 such stacks, tried 14 local disturbances on it (none of the last round lowered it by over 0.06 eV), and relaxed its atoms and period. It is one model, and a real interface has many structures. A barrier comes from a straight line through the oxide's inner potentials, extended towards the metal, though in a glass they can bend. ", "method": "XPS binding energies by ΔSCF in VASP 6.6.1, with plane waves to 420 eV and PAW potentials, in the meta-GGA r²SCAN, the meta-GGA LAK and the GGA PBEsol, each self-consistent. A binding energy is the total energy with one core electron taken from one atom, less the ground state's, with the atoms held. The valence electrons relax about the hole. The hole is spherical and has no spin, and the other core electrons are frozen, so there are no multiplets, spin–orbit splittings, satellites or widths. The structures were relaxed beforehand in our DFT code's r²SCAN. The runs have the one k-point (¼, ¼, 0), 0.2 eV of Gaussian smearing and no spin. The electron goes to the Fermi level, so the cell stays neutral. The hole's periodic images are removed by this study's own model of a Gaussian charge between grounded plates, with the oxide's calculated optical permittivity. The metal's electrons screen the hole, partly on its own atom, whose gain is counted in the bands within about 1 eV of the Fermi level. Holes are made only in the metal and within about 5.5 Å of it, since in so small a cell a further one and its images can pull the oxide's conduction band down to the Fermi level. The defect has the lowest form that a search found near its site, from starts that were built by rule or proposed by learned potentials. It's named as it was built, and its bonds show what it became. Only a few of the added and near atoms have a hole. Most near ones were picked for a bond to an added atom or for the largest change of their potential in our DFT code, so they aren't typical. The Fermi level sets its charge. Its own images are removed by that model too, with the static permittivity and a charge that is fitted to the far atoms' levels. The PAW files are Al_GW, C, Hf_sv_GW, O, Si_GW and Ti_sv. Where mixing didn't settle, a run went on by direct minimisation, and any error from FEXCP is that first try's.", "known_errors": "Against measurements, this study's HSE06 values (r²SCAN's at metals) were off on average by 0.32 eV (28.4%) in 55 shifts of atoms at interfaces or defects (with the right sign in 50 of the 51 of 0.3 eV or more), 0.33 eV (12.1%) in 16 shifts between layers (with the right sign in 16 of the 16 of 0.3 eV or more) and 0.42 eV (42% of a typical shift of 1 eV) in 38 lines counted from another element's or from a metal's Fermi level. Our marks are 25% with nine right signs in ten for each of the first two groups, and 0.5 eV for the third. By those, the first misses. Without GeO₂'s values, whose miss led us to change Ge's PAW file, the first group was 0.29 eV (26.6%) off, and the first misses. 49 more measured values have no calculated one. A measured peak's assignment to a bonding is itself often inferred, and some were measured on another shell, as Ga's and Ge's 3d. Of the shifts in the first two groups, Si's 36 were 0.20 eV (10.8%) off; O's 12 were 0.50 eV (32.1%) off. As a test of the frozen core, HSE06's shifts between gas molecules were set against all-electron ΔSCF in PySCF: Si 2p was, on average over 5 shifts, 0.26 eV (12%) too large; O 1s was, on average over 15 shifts, 0.02 eV (1%) off; Al 2p was, on average over 2 shifts, 0.15 eV (12%) off. The oxide's binding energies include this model's interface dipole, and are probably too high: against 18 measurements, such stacks' barriers for electrons in our DFT code's HSE06 were 0.8 eV off on average (25%) with oxidised interfaces and 1.3 eV (42%) with stoichiometric ones, mostly too low. In r²SCAN, in two stacks on Ru, a 4 × 4 mesh of k-points lowered the metal's line by 0.12 to 0.13 eV, which can be most of a metal atom's shift, and six of the oxide's by up to 0.06 eV (6% of a shift of 1 eV). In four stacks, twice the area moved eight of the oxide's lines by −0.07 to +0.12 eV. It raised most those whose hole draws part of an electron into the oxide, as happens where the barrier is low. ", "notes": ["No value is given where the hole and its periodic images pull an empty level of the oxide down to the Fermi level, and so draw electrons from the metal, which sudden photoemission need not do. That is so in PBEsol for O117 with the defect.", "With spin, our DFT code's r²SCAN gives some of the clean stack's atoms moments of up to 0.6 μB, which these runs lack."], "conventions": "A shift is positive where the binding energy is higher, and counts from a layer's mean line in the clean stack: O 1s from that of the amorphous HfO₂ and Al 2p from that of the electrode. A mean line is that of the layer's regular inner atoms, with their mean initial state and the mean screening of up to three of them. In the oxide they are those 3 to 5.5 Å from the metal, which screens them more than it would a thick film, and so unevenly that this zero is uncertain by a few tenths of an eV. A shift's initial-state part is that of the core's Kohn–Sham level in the ground state, and its final-state part is the rest, which comes from how the hole is screened. Each binding energy is calculated as a difference from the same line in a gas, and put on an absolute scale by the measured Si 2p at 107.3 eV in SiH₄ (as given in Ozaki, arXiv:1607.05544, 2016), O 1s at 539.9 eV in H₂O (as given in Huang, J. Chem. Theory Comput., 20, 7990, 2024) and Al 2p at 79.33 eV in Al(C₅H₇O₂)₃ (as given in Schaaf, Lawrence Berkeley Laboratory preprint LBL-4176, 1975, on an old scale that is probably about 0.2 eV low). A shift uses no measured value. Bader charges are our DFT code's, in r²SCAN, without the hole. Atoms keep their numbers in the clean stack. A depth counts from the plane that divides two layers, which an interface's own atoms can lie on either side of. Added atoms follow the last. A change is an atom's binding energy with the defect, less its own in the clean stack. Places in Å count from the defect's centre, with z across the layers.", "mean_lines_of_the_clean_stack": [{"line": "Al 2p", "layer": "electrode", "inner_atoms": 8, "of_which_a_hole_counts_in_the_mean": 1, "shift_eV": "the zero", "Al 2p binding energy from the Fermi level, eV": {"r²SCAN": 72.15, "LAK": 72.19, "PBEsol": 72.46}, "standard_deviation_of_their_initial_state_shifts_in_PBEsol_eV": 0.05}, {"line": "O 1s", "layer": "amorphous HfO₂", "inner_atoms": 40, "of_which_a_hole_counts_in_the_mean": 3, "shift_eV": "the zero", "O 1s binding energy from the Fermi level, eV": {"r²SCAN": 531.42, "LAK": 531.39, "PBEsol": 531.46}, "standard_deviation_of_their_initial_state_shifts_in_PBEsol_eV": 0.31, "part of the line that is screening by the other layers, in the continuum model, eV": -0.3}], "the_same_atoms_in_the_clean_stack": [{"atom": "O117", "place": "4.3 Å into the amorphous HfO₂ from the electrode's outer plane at interface 1", "bonds_angstrom": {"Hf239": 1.981, "Hf108": 2.069, "Hf170": 2.266}, "bond_angles_degrees": [104, 110, 136], "bader_charge": -1.33, "O 1s shift, eV": {"r²SCAN": -0.33, "LAK": -0.32, "PBEsol": -0.32}, "parts_of_PBEsol's_shift_eV": {"initial_state": -0.33, "final_state": 0.01}, "O 1s binding energy from the Fermi level, eV": {"r²SCAN": 531.09, "LAK": 531.07, "PBEsol": 531.14}, "its_gain_of_electrons_with_the_hole_in_r²SCAN": 0.0}, {"atom": "Al87", "place": "in the electrode's outer plane at interface 1", "bonds_angstrom": {"Ti59": 2.727, "Ti68": 2.735, "Hf142": 2.763, "Ti69": 2.827, "Ti81": 2.848, "Ti67": 2.859, "Ti88": 2.885, "Ti82": 2.888, "Hf170": 3.017}, "bader_charge": -1.34, "Al 2p shift, eV": {"r²SCAN": -0.52, "LAK": -0.55, "PBEsol": -0.47}, "parts_of_PBEsol's_shift_eV": {"initial_state": -0.42, "final_state": -0.05}, "Al 2p binding energy from the Fermi level, eV": {"r²SCAN": 71.63, "LAK": 71.64, "PBEsol": 71.99}}], "with_the_defect": [{"place": "3.2 Å into the amorphous HfO₂ from the electrode's outer plane at interface 1", "new_bonds_angstrom": {"O117–Si286": 1.65, "O179–Si286": 1.66, "O201–Si286": 1.62, "O269–Si286": 1.61}, "broken_bonds_angstrom": {"Hf264–O269": 3.39}, "atoms_with_a_hole": [{"atom": "Si286", "which": "added", "place": "3.2 Å into the amorphous HfO₂ from the electrode's outer plane at interface 1", "bonds_angstrom": {"O269": 1.611, "O201": 1.62, "O117": 1.653, "O179": 1.664}, "bader_charge": 3.31, "Si 2p binding energy from the Fermi level, eV": {"r²SCAN": 103.81, "LAK": 103.99, "PBEsol": 103.46}, "its_gain_of_electrons_with_the_hole_in_r²SCAN": 0.11}, {"atom": "O117", "which": "bonded to the added Si", "place": "4.6 Å into the amorphous HfO₂ from the electrode's outer plane at interface 1", "bonds_angstrom": {"Si286": 1.653, "Hf239": 2.04, "Hf108": 2.155}, "bond_angles_degrees": [101, 108, 141], "bader_charge": -1.52, "O 1s shift, eV": {"r²SCAN": 1.18, "LAK": 1.24}, "O 1s binding energy from the Fermi level, eV": {"r²SCAN": 532.6, "LAK": 532.63}, "its_gain_of_electrons_with_the_hole_in_r²SCAN": 0.0, "change_eV": {"r²SCAN": 1.51, "LAK": 1.56}}, {"atom": "Al87", "which": "3.8 Å from the defect's centre", "place": "0.3 Å into the electrode from the electrode's outer plane at interface 1", "bonds_angstrom": {"Ti68": 2.676, "Ti59": 2.702, "Hf142": 2.747, "Ti67": 2.78, "Ti69": 2.798, "Ti81": 2.853, "Ti82": 2.901, "Ti88": 2.924}, "bader_charge": -1.14, "Al 2p shift, eV": {"r²SCAN": -0.64, "LAK": -0.71, "PBEsol": -0.55}, "parts_of_PBEsol's_shift_eV": {"initial_state": -0.38, "final_state": -0.17}, "Al 2p binding energy from the Fermi level, eV": {"r²SCAN": 71.51, "LAK": 71.48, "PBEsol": 71.9}, "change_eV": {"r²SCAN": -0.13, "LAK": -0.15, "PBEsol": -0.09}, "parts_of_PBEsol's_change_eV": {"initial_state": 0.04, "final_state": -0.13}}], "near_atoms_angstrom": {"Si286": [0.0, 0.0, 0.0], "O269": [1.48, -0.56, -0.29], "O201": [-0.46, 1.47, 0.5], "O117": [-0.23, -0.91, 1.36], "O179": [-1.24, -0.45, -1.02], "Hf108": [1.26, -2.44, 1.09], "Hf239": [-1.01, 0.31, 2.8], "O270": [-2.59, 0.3, 1.55], "Hf137": [-2.89, 1.05, -0.38], "O110": [-0.51, -3.22, 0.05], "O245": [0.75, 1.44, 2.85], "Hf113": [-2.28, -2.44, -0.67], "O145": [1.45, 2.81, -1.32], "Ti88": [-1.36, -0.55, -3.2], "Hf111": [0.27, 3.13, 1.58], "Hf142": [3.03, -1.44, -1.48], "O237": [-2.05, 2.69, -1.42], "Al87": [1.54, -0.3, -3.49]}, "PBEsol's initial-state changes of the near atoms' lines, with no hole, eV": {"O269 1s": 0.43, "O201 1s": 0.66, "O117 1s": 0.78, "O179 1s": 0.7, "Hf108 4f": 0.14, "Hf239 4f": 0.26, "O270 1s": 0.19, "Hf137 4f": 0.24, "O110 1s": 0.17, "O245 1s": 0.15, "Hf113 4f": 0.02, "O145 1s": -0.59, "Ti88 2p": -0.04, "Hf111 4f": 0.41, "Hf142 4f": 0.28, "O237 1s": 0.18}}], "agreement_of_the_functionals_on_the_changes": {"margin": 0.1, "all methods": {"on_each_atom's_sign": {"agree": 1, "disagree": 0, "too_close_to_tell": 1}, "on_each_pair's_order": {"agree": 1, "disagree": 0}}, "LAK against r²SCAN": {"on_each_atom's_sign": {"agree": 2, "disagree": 0}, "on_each_pair's_order": {"agree": 1, "disagree": 0}, "mean_difference": 0.015, "mean_absolute_difference_as_percent_of_the_mean_size": 4.3, "mean_absolute_difference_in_changes_between_atoms_as_percent_of_their_mean_size": 4.3}}, "median minutes for one hole on 32 CPUs, with each functional starting from the last one's orbitals": {"PBEsol": 16.2, "r²SCAN": 11.1, "LAK": 13.7}, "run_times": ["single points of the ground state in VASP, in PBEsol, then r²SCAN, then LAK, 2 runs (285 atoms): 4,732 to 7,499 s each on 32 vCPUs (AMD EPYC).", "single points with a core hole in VASP, in PBEsol, then r²SCAN, then LAK, 8 runs (285 atoms): 1,966 to 6,817 s each on 32 vCPUs (AMD EPYC)."]}